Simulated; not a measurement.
{"formula": "Mg2Ni9O13", "space_group": "C2/m", "property": "magnetic ground state among collinear orders", "method": {"name": "r²SCAN+U (U = 2.4 eV on Ni)", "program": "dft", "known_error": "On oxides and halides with a U in our tests, it told rightly whether a magnet has a net moment or is an antiferromagnet in 158 of 184, missed measured ordered moments by 0.3 μB on average, and gave an order to 10 of 11 that really have none. Its competing phases and elements may have used one too. Put on one zero, their energies agreed within 0.13 meV per atom in nine of ten, but about one magnetic run in fifty ended in another state."}, "notes": ["The moments are spins alone, and a site's is that within a sphere whose radius is about 0.4 of its atom's shortest bond.", "A label such as Ni1 counts that element's sites, in the structure's order.", "The polarisation is averaged over about 0.1 eV."], "caution": "Some of these results are doubtful; see the notes after them.", "structure": {"cell": {"a": 9.629, "b": 2.893, "c": 16.07, "beta": 99.33}, "sites": [["Mg", "4i", 0.2795, 0, 0.2688], ["Ni", "2a", 0, 0, 0], ["Ni", "4i", 0.148, 0, 0.5411], ["Ni", "4i", 0.2515, 0, 0.9188], ["Ni", "4i", 0.4405, 0, 0.625], ["Ni", "4i", 0.4961, 0, 0.834], ["O", "2d", 0, 0.5, 0.5], ["O", "4i", 0.0877, 0, 0.648], ["O", "4i", 0.1185, 0, 0.116], ["O", "4i", 0.1293, 0, 0.8114], ["O", "4i", 0.2039, 0, 0.4288], ["O", "4i", 0.3678, 0, 0.7289], ["O", "4i", 0.3688, 0, 0.0376]], "relaxed_in": "r²SCAN+U (U = 2.4 eV on Ni)", "starting_structure": "a calculated one from the Materials Project"}, "values": {"magnetic_order": "ferrimagnetic", "kind_of_order_is_decided_in_this_method": false, "net_moment_μB_per_formula_unit": 10.0, "magnetisation_T": 0.53, "site_moments_μB": {"Ni1": -1.66, "Ni2": 1.38, "Ni3": 1.45, "Ni4": 1.48, "Ni5": 1.45, "O1": 0.05, "O2": -0.04, "O3": -0.09, "O4": -0.04, "O6": -0.06}, "spin_polarisation_at_fermi_level_percent": 100, "whole_band_gap_of_the_insulating_spin_eV": 2.32, "list_of_orders": [{"order": "the ground state's order (spins opposed in none of the Ni3–Ni5 pairs at 2.91 Å, all of the Ni1–Ni3 pairs at 2.92 Å, none of the Ni2–Ni2 pairs at 2.92 Å, none of the Ni2–Ni4 pairs at 2.92 Å, none of the Ni3–Ni5 pairs at 4.10 Å, none of the Ni2–Ni4 pairs at 4.11 Å and all of the Ni1–Ni3 pairs at 4.12 Å)", "energy_meV_per_magnetic_atom": -6.0}, {"order": "parallel spins", "energy_meV_per_magnetic_atom": 0}, {"order": "spins opposed in none of the Ni3–Ni5 pairs at 2.91 Å, all of the Ni1–Ni3 pairs at 2.92 Å, none of the Ni2–Ni2 pairs at 2.92 Å, half of the Ni2–Ni4 pairs at 2.92 Å, none of the Ni3–Ni5 pairs at 4.10 Å, half of the Ni2–Ni4 pairs at 4.11 Å and all of the Ni1–Ni3 pairs at 4.12 Å", "energy_meV_per_magnetic_atom": 2.3}, {"order": "spins opposed in all of the Ni3–Ni5 pairs at 2.91 Å, all of the Ni1–Ni3 pairs at 2.92 Å, all of the Ni2–Ni2 pairs at 2.92 Å, all of the Ni2–Ni4 pairs at 2.92 Å, all of the Ni3–Ni5 pairs at 4.10 Å, all of the Ni2–Ni4 pairs at 4.11 Å and all of the Ni1–Ni3 pairs at 4.12 Å", "energy_meV_per_magnetic_atom": 33}]}, "ground_state": {"method": "r²SCAN+U", "program": "dft", "energy_above_hull_meV_per_atom": 85}, "notes_on_the_results": {"notes": ["By their coarse meshes of k-points, the list's energies can be several meV off.", "The magnetic order is undecided, since the lowest states are too close to rank with confidence. One of them has a net moment of 6.0 μB per formula unit, and the values are for another. Spins are parallel out to 2.91 Å, and opposed in all of the Ni1–Ni3 pairs at 2.92 Å and in none of the Ni2–Ni2 pairs at 2.92 Å. The pairs that O bridges at over 140° are Ni–O–Ni at 4.11 Å (169 to 180°), 2/7 opposed; and Ni–O–Ni at 4.31 Å (178°) and 4.35 Å (180°), all parallel.", "This is the lowest state found from 69 collinear starts. The list's distances and energies, per Ni, are from rougher runs with fewer k-points, on the structure relaxed from parallel spins. With the two compared states relaxed and with the full k-points, this state lies 7.7 meV per Ni below parallel spins. The list leaves out further states, from +7.5 up.", "The electrons with a U may settle in several states, and this is the lowest that a search found in this cell.", "It is a half-metal, with its gap in the minority spin.", "The crystal comes out as a metal with its U, which suits insulators: a U favours moments, and an order of charges or orbitals that would open a gap can be missed."]}}